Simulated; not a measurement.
{"material": "amorphous Hf₀.₆Al₀.₄O₁.₈ on GaN", "family": "amorphous insulators on GaN and silicon carbide", "design": {"channel": "GaN", "host": "Hf", "guest": "Al", "share": 0.4, "nitrogen": 0}, "what": "one cell of amorphous Hf₀.₆Al₀.₄O₁.₈", "formula": "Al16Hf24O72", "method": "Quenched from the melt with the learned potential PET-MAD, which also gave the vibrations, and relaxed with its cell in r²SCAN (our DFT code). The gap with vibrations is from one snapshot, so its difference from the gap at rest is noisy. A gap is at Γ. It passes over one filled level for every 20 anions, and up to as many empty ones that are spread over fewer than ten atoms. The optical permittivity is from r²SCAN in VASP.", "check_against_measurements": {"summary": "Barriers for holes were compared with 18 photoemission values from three groups, mostly of simple oxides on GaN. A change of insulator within one group's values was 0.63 eV off, against 1.03 eV for predicting no change, but among the metal oxides alone it was hardly better than predicting no change. Barriers for electrons failed the same check (1.6 eV off, no better than no change), and oxynitrides, the interface's own dipole and the other properties are unchecked.", "properties": {"barrier for holes": {"bar": "missed, with an error in a change of 0.63 eV, where 0.5 was allowed and predicting no change gives 1.03", "least_change_taken_as_resolved": "0.65 eV"}}, "failed": {"barrier for electrons": "an error in a change of 1.63 eV, against a bar of 0.50 and 1.60 for predicting no change"}}, "known_limit": "Against 12 measured cases on GaN and SiC, ten of this method's conduction edges were within about 0.8 eV, as often high as low. MgO's was about 3 eV too low, and that of an oxide of Al and Ti 1.5 eV too high. So a change in the barrier for electrons between insulators was no better than predicting none.", "caveats": ["By our own rule, a cell is partly crystallised if its cations' strongest Bragg peak is over half a perfect crystal's. Glassy ones have 0.15 to 0.4 of it, and some lie between.", "The hybrid's gaps of these glasses can miss those of real films by about 2 eV either way. Silica's is 9.9 eV against a measured 8.9 (Afanas'ev and Stesmans, 2000), and MgO's barriers on GaN are 2.3 eV for holes and 0.1 for electrons, against a measured 1.2 and 2.8 (Supardan and colleagues, 2019)."], "quench_ps": 14.1, "partly_crystallised": false, "density_g_cm3": 6.984, "optical_permittivity_zz": 3.596, "gap_ev": {"r2scan": 4.588, "hse06": 5.66, "dielectric_dependent_pbe0": 6.682, "dielectric_dependent_pbe0_with_vibrations": 6.425}, "cations": {"Al": {"anions_around": 4.5, "median_bond_angstrom": 1.806}, "Hf": {"anions_around": 6.292, "median_bond_angstrom": 2.101}}, "largest_force_left_ev_angstrom": 0.035, "structure_from_learned_potential": {"lattice_angstrom": [[11.218, 0.0, 0.0], [0.0, 11.218, 0.0], [0.0, 0.0, 11.218]], "sites_fractional": [["O", 0.9636, 0.8597, 0.4687], ["O", 0.6428, 0.786, 0.3612], ["O", 0.6284, 0.0749, 0.3424], ["Hf", 0.0379, 0.5859, 0.1837], ["Al", 0.0132, 0.4107, 0.5948], ["O", 0.5581, 0.3603, 0.688], ["O", 0.7747, 0.6021, 0.3236], ["Hf", 0.3516, 0.5946, 0.8835], ["Al", 0.3438, 0.2291, 0.1142], ["O", 0.4551, 0.2902, 0.0214], ["Al", 0.3566, 0.5503, 0.2162], ["O", 0.8201, 0.0417, 0.0236], ["O", 0.8455, 0.3619, 0.889], ["Al", 0.8559, 0.3869, 0.183], ["Al", 0.7414, 0.0969, 0.6854], ["Al", 0.5786, 0.8021, 0.8328], ["Hf", 0.0221, 0.9515, 0.6195], ["O", 0.0069, 0.6646, 0.3312], ["Hf", 0.5897, 0.6064, 0.3319], ["O", 0.5958, 0.9524, 0.8865], ["O", 0.9068, 0.8352, 0.9098], ["O", 0.4115, 0.4108, 0.5202], ["Hf", 0.8201, 0.7672, 0.3832], ["Hf", 0.0622, 0.7685, 0.8562], ["O", 0.2469, 0.2938, 0.3894], ["O", 0.8735, 0.6255, 0.5203], ["O", 0.4784, 0.208, 0.4898], ["Al", 0.0139, 0.9648, 0.3341], ["O", 0.1186, 0.0245, 0.464], ["O", 0.4842, 0.7245, 0.9291], ["O", 0.8577, 0.3996, 0.5707], ["O", 0.4543, 0.9014, 0.4945], ["O", 0.7007, 0.5492, 0.6819], ["O", 0.3592, 0.9762, 0.832], ["O", 0.9983, 0.7236, 0.0704], ["Hf", 0.1832, 0.0401, 0.8549], ["Hf", 0.4485, 0.9811, 0.6671], ["O", 0.6089, 0.1153, 0.0487], ["O", 0.4748, 0.1534, 0.7369], ["O", 0.6232, 0.4547, 0.9074], ["O", 0.7324, 0.7976, 0.565], ["Al", 0.6094, 0.122, 0.486], ["O", 0.0454, 0.4005, 0.7462], ["O", 0.896, 0.8747, 0.2538], ["O", 0.6105, 0.6044, 0.1374], ["O", 0.7369, 0.1934, 0.5518], ["Hf", 0.5583, 0.436, 0.0659], ["Hf", 0.4803, 0.7479, 0.1072], ["O", 0.0829, 0.179, 0.928], ["O", 0.6189, 0.0241, 0.6113], ["Hf", 0.2797, 0.9119, 0.4403], ["O", 0.1598, 0.8681, 0.3036], ["O", 0.1199, 0.9203, 0.9814], ["O", 0.3101, 0.7951, 0.0929], ["O", 0.1958, 0.2734, 0.1461], ["Al", 0.1641, 0.3653, 0.2757], ["Al", 0.0629, 0.2712, 0.0525], ["O", 0.5289, 0.8184, 0.6876], ["Al", 0.4373, 0.2785, 0.6317], ["O", 0.1325, 0.8974, 0.7534], ["O", 0.9143, 0.2583, 0.1004], ["Hf", 0.1936, 0.3157, 0.8231], ["O", 0.6397, 0.4808, 0.4556], ["O", 0.0823, 0.4098, 0.9765], ["O", 0.0174, 0.4065, 0.2387], ["O", 0.4221, 0.5944, 0.7264], ["O", 0.4263, 0.2218, 0.2501], ["O", 0.7153, 0.724, 0.8426], ["O", 0.2972, 0.1841, 0.8881], ["O", 0.4245, 0.6803, 0.2674], ["Hf", 0.0594, 0.6846, 0.5052], ["Hf", 0.8094, 0.6942, 0.6849], ["Hf", 0.822, 0.6834, 0.9931], ["Hf", 0.5194, 0.5247, 0.6005], ["O", 0.201, 0.7855, 0.5339], ["O", 0.7559, 0.825, 0.0712], ["Al", 0.6747, 0.9599, 0.0273], ["Hf", 0.8737, 0.2353, 0.4462], ["O", 0.1127, 0.1117, 0.6946], ["Al", 0.7963, 0.4936, 0.449], ["O", 0.0597, 0.017, 0.1772], ["Al", 0.4139, 0.3224, 0.383], ["O", 0.398, 0.548, 0.0635], ["O", 0.1903, 0.6562, 0.8849], ["O", 0.4592, 0.4472, 0.2786], ["Al", 0.5753, 0.8038, 0.5209], ["Hf", 0.507, 0.0593, 0.2221], ["O", 0.8198, 0.3667, 0.3391], ["Hf", 0.2302, 0.9367, 0.1522], ["O", 0.3089, 0.043, 0.5707], ["O", 0.5103, 0.6633, 0.4914], ["O", 0.0369, 0.2736, 0.5157], ["O", 0.7078, 0.3429, 0.1153], ["O", 0.3585, 0.9784, 0.284], ["O", 0.5531, 0.9093, 0.1276], ["O", 0.9857, 0.7566, 0.6768], ["Hf", 0.7097, 0.3914, 0.7675], ["O", 0.8778, 0.5312, 0.1053], ["O", 0.9253, 0.604, 0.8514], ["O", 0.2777, 0.2825, 0.6603], ["Hf", 0.1912, 0.1803, 0.5395], ["Hf", 0.4638, 0.1129, 0.9126], ["Al", 0.9715, 0.4543, 0.8766], ["O", 0.1001, 0.5205, 0.5347], ["O", 0.7186, 0.1927, 0.8119], ["O", 0.874, 0.0181, 0.6754], ["Hf", 0.7713, 0.2147, 0.9942], ["O", 0.2087, 0.5162, 0.238], ["O", 0.3114, 0.426, 0.8661], ["O", 0.3548, 0.0733, 0.076], ["O", 0.9197, 0.0925, 0.3699], ["Hf", 0.9411, 0.9154, 0.0803]]}, "structure_after_r2scan": {"lattice_angstrom": [[11.285, -0.005, 0.111], [-0.005, 11.255, -0.046], [0.111, -0.046, 10.985]], "sites_fractional": [["O", 0.9674, 0.854, 0.4681], ["O", 0.648, 0.7845, 0.3586], ["O", 0.631, 0.0835, 0.3371], ["Hf", 0.0422, 0.5825, 0.1701], ["Al", 0.0131, 0.4082, 0.5968], ["O", 0.5562, 0.3611, 0.6919], ["O", 0.7762, 0.597, 0.3229], ["Hf", 0.3453, 0.6025, 0.8886], ["Al", 0.343, 0.2312, 0.1094], ["O", 0.4599, 0.2906, 0.0171], ["Al", 0.3587, 0.5523, 0.2202], ["O", 0.8193, 0.0444, 0.0228], ["O", 0.8471, 0.3533, 0.8818], ["Al", 0.8548, 0.3887, 0.186], ["Al", 0.7334, 0.0914, 0.689], ["Al", 0.5787, 0.8052, 0.8318], ["Hf", 0.0174, 0.9516, 0.62], ["O", 0.0077, 0.6608, 0.3225], ["Hf", 0.5934, 0.6033, 0.332], ["O", 0.5988, 0.9554, 0.8841], ["O", 0.9047, 0.8359, 0.9041], ["O", 0.4116, 0.4123, 0.5236], ["Hf", 0.8233, 0.7626, 0.3824], ["Hf", 0.0611, 0.7707, 0.855], ["O", 0.2468, 0.2968, 0.3926], ["O", 0.8762, 0.6193, 0.5203], ["O", 0.4776, 0.2094, 0.4879], ["Al", 0.0151, 0.9606, 0.3348], ["O", 0.1188, 0.0204, 0.4644], ["O", 0.4817, 0.7292, 0.9281], ["O", 0.8549, 0.3981, 0.5853], ["O", 0.4538, 0.8964, 0.4892], ["O", 0.698, 0.5495, 0.6812], ["O", 0.3584, 0.9794, 0.8312], ["O", 0.9921, 0.7237, 0.0655], ["Hf", 0.1834, 0.0442, 0.8529], ["Hf", 0.4461, 0.9802, 0.6631], ["O", 0.6084, 0.1163, 0.0537], ["O", 0.4747, 0.1525, 0.7309], ["O", 0.6345, 0.4514, 0.9039], ["O", 0.7361, 0.7942, 0.5665], ["Al", 0.6095, 0.1269, 0.4848], ["O", 0.0512, 0.4033, 0.7485], ["O", 0.8974, 0.8737, 0.2539], ["O", 0.618, 0.6103, 0.1295], ["O", 0.7319, 0.1976, 0.5604], ["Hf", 0.5612, 0.4387, 0.0606], ["Hf", 0.4819, 0.7506, 0.1095], ["O", 0.0869, 0.1842, 0.9332], ["O", 0.618, 0.0201, 0.6036], ["Hf", 0.2797, 0.9063, 0.4383], ["O", 0.1591, 0.8654, 0.3003], ["O", 0.1195, 0.9211, 0.9794], ["O", 0.3109, 0.7943, 0.0927], ["O", 0.1973, 0.2769, 0.1471], ["Al", 0.1648, 0.3701, 0.2801], ["Al", 0.0607, 0.2764, 0.0613], ["O", 0.529, 0.82, 0.6856], ["Al", 0.4362, 0.2808, 0.6325], ["O", 0.1327, 0.8991, 0.7495], ["O", 0.9105, 0.2583, 0.1033], ["Hf", 0.1964, 0.3214, 0.8304], ["O", 0.64, 0.4752, 0.455], ["O", 0.077, 0.4158, 0.9833], ["O", 0.0199, 0.4052, 0.2344], ["O", 0.4141, 0.5993, 0.7275], ["O", 0.4236, 0.2249, 0.248], ["O", 0.7119, 0.7253, 0.845], ["O", 0.2993, 0.188, 0.8906], ["O", 0.4277, 0.6813, 0.2715], ["Hf", 0.0626, 0.6794, 0.4996], ["Hf", 0.8116, 0.6901, 0.6881], ["Hf", 0.815, 0.6825, 0.9968], ["Hf", 0.519, 0.5259, 0.6062], ["O", 0.2083, 0.7714, 0.5258], ["O", 0.7555, 0.8297, 0.0735], ["Al", 0.6756, 0.9629, 0.028], ["Hf", 0.8736, 0.2299, 0.4526], ["O", 0.1084, 0.1114, 0.6949], ["Al", 0.7958, 0.4909, 0.4529], ["O", 0.0591, 0.018, 0.1785], ["Al", 0.4135, 0.3246, 0.3831], ["O", 0.4036, 0.5522, 0.0648], ["O", 0.1809, 0.652, 0.8903], ["O", 0.4618, 0.4497, 0.2789], ["Al", 0.5796, 0.805, 0.5193], ["Hf", 0.5053, 0.0638, 0.2219], ["O", 0.8261, 0.3636, 0.3459], ["Hf", 0.2302, 0.9379, 0.1492], ["O", 0.3073, 0.0409, 0.5684], ["O", 0.518, 0.6622, 0.494], ["O", 0.0345, 0.2693, 0.5189], ["O", 0.7063, 0.3477, 0.1205], ["O", 0.3552, 0.9803, 0.2827], ["O", 0.5526, 0.9113, 0.1285], ["O", 0.9887, 0.7535, 0.6747], ["Hf", 0.7169, 0.3841, 0.7528], ["O", 0.8792, 0.5284, 0.1027], ["O", 0.9151, 0.5996, 0.8487], ["O", 0.277, 0.28, 0.6625], ["Hf", 0.1909, 0.178, 0.5399], ["Hf", 0.4674, 0.1169, 0.9108], ["Al", 0.9674, 0.4534, 0.8788], ["O", 0.0967, 0.513, 0.5229], ["O", 0.7079, 0.1892, 0.8161], ["O", 0.8691, 0.0202, 0.6761], ["Hf", 0.769, 0.2172, 0.9965], ["O", 0.2108, 0.5178, 0.2374], ["O", 0.3122, 0.432, 0.8743], ["O", 0.3572, 0.0747, 0.0739], ["O", 0.9183, 0.0854, 0.3796], ["Hf", 0.9387, 0.9181, 0.0783]]}, "run_times": ["r²SCAN and HSE06 on the channel's crystal in our DFT code (4 atoms): 11 s on 16 vCPUs (Intel Xeon).", "melt, quench and vibrations of the glass with PET-MAD, 6 runs (112 atoms): 1,629 to 2,533 s each on 4 vCPUs (AMD EPYC).", "r²SCAN relaxation of the glass in our DFT code, 6 runs (112 atoms): 223 to 724 s each on 16 vCPUs (AMD EPYC, Intel Xeon).", "levels of the glass in our DFT code, once with HSE06 and twice with dielectric-dependent PBE0, 6 runs (112 atoms): 414 to 774 s each on 16 vCPUs (AMD EPYC, Intel Xeon).", "melt and quench of the insulator on the channel with PET-MAD, 10 runs (289 atoms): 720 to 1,611 s each on 16 vCPUs (AMD EPYC, Intel Xeon).", "r²SCAN relaxation of the stack in our DFT code, 10 runs (379 atoms): 372 to 652 s each on 16 vCPUs (AMD EPYC, Intel Xeon)."]}